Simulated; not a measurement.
{"formula": "Mg3AgBi", "space_group": "P2_1/m", "property": "band gap", "method": {"name": "HSE06, without phonons or spin–orbit coupling, but for the values that name the coupling", "program": "dft", "known_error": "In our tests HSE06 closed several narrow gaps, of up to 0.3 eV, and an optical one of 0.75 eV. A zero can also be false where the real crystal has a lower symmetry."}, "structure": {"cell": {"a": 7.396, "b": 4.482, "c": 7.53, "beta": 109.93}, "sites": [["Mg", "2e", 0.0085, 0.25, 0.1962], ["Mg", "2e", 0.3371, 0.25, 0.9522], ["Mg", "2e", 0.6723, 0.25, 0.3739], ["Ag", "2e", 0.0705, 0.25, 0.6082], ["Bi", "2e", 0.6804, 0.25, 0.7856]], "relaxed_in": "r²SCAN", "starting_structure": "a calculated one from the Alexandria database"}, "values": {"band_gap_eV": 0.0, "band_gap_with_spin_orbit_eV": 0.0}, "ground_state": {"method": "r²SCAN", "program": "dft", "energy_above_hull_meV_per_atom": 107, "band_gap_eV": 0.0, "band_gap_with_spin_orbit_eV": 0.0, "magnetic_order": "none"}, "notes_on_the_results": {"notes": ["When HSE06 is made self-consistent with spin–orbit coupling, there is still no gap."]}, "run_times": {"this_property": ["HSE06 single point with band energies (10 atoms, 72 k-points, bands at 12 k-points): 30 s on 16 vCPUs (Intel Xeon).", "r²SCAN+SOC single point with band energies (10 atoms, 120 k-points, with a search for the band edges over many further k-points): 33 s on 16 vCPUs (Intel Xeon).", "HSE06+SOC single point with band energies (10 atoms, 72 k-points, bands at 3 k-points): 4.5 min on 32 vCPUs (Intel Xeon).", "Together these used 2.7 vCPU-hours."]}}